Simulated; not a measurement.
{"material": "amorphous ZrO₂", "defect": "interstitial Ni", "method": "These results are calculated by density functional theory, in the hybrid HSE06 unless a key names another functional. The film is modelled by 6 periodic cells, with no surface, which were chosen from 12 for a low energy and a wide gap. First the learned potential PET-MAD-S 1.6 quenched them from the melt at about 70 K/ps, with springs to keep hot anions from pairing. r²SCAN then aged each by keeping whichever of over 100 local disturbances lowered it, and r²SCAN+rVV10 relaxed it to zero stress. Plain r²SCAN then relaxed its atoms once more. Each site is a random hollow of a cell. The film only relaxes about the defect, and isn't melted or annealed with it, so an impurity that was there during growth may be bonded otherwise. The search can move the defect by a bond or more, and to another place at each charge. Our plane-wave PAW DFT code relaxed each charge at fixed volume and spin, first in r²SCAN (500 eV) from distorted starts and from the neighbouring charges' structures, and then in HSE06 (450 eV) from the best of those, and at some sites also from the bond that two holes make in the cell with nothing added, at Γ. Spin–orbit coupling and zero-point motion are left out. Charged cells have Kumagai and Oba's correction, and vertical levels that of Gake et al., both in our own code, with the film's dielectric constants from perturbation theory in r²SCAN, at Γ in one to three of its cells. A carrier that is trapped away from the defect gets a point charge of its own, even in a neutral cell. Where such a neutral has one pair and no spin, the defect's point charge is shifted by the dipole of the ions' moves. With a distant carrier the correction is rough, and can be off by more than the error stated below.", "known_error": "In our tests, mostly on vacancies, H and main-group guests in oxides and nitrides, a site's thermodynamic level in HSE06 moved by 0.05 eV in VASP at the same structures (root mean square), by 0.2 in a cell four times as large, and by 0.2 with 60% more starts, which moved a mean of six sites by 0.1. Most hardly moved, and a few by 1 eV or more. Those starts moved HSE06's vertical levels by 0.4 eV, and formation energies in both HSE06 and r²SCAN by 0.2, apart from two sites in Si₃N₄. Where we compared them, HSE06's gaps of such cells lay from about 1.5 eV under measured ones (SiO₂ and AlN) to about 1 over (Nb₂O₅), so whether a level near an edge is in a real film's gap isn't settled.", "check_against_measurements": "In HSE06, eleven vertical levels in amorphous oxides were 0.9 eV from measured absorption, photoemission and detrapping energies (root mean square), which misses our bar of 0.6, though an absorption also has the attraction that these leave out. The error in a change was 1.2 eV, against 2.1 for predicting none. HSE06's thermodynamic levels in two silicate glasses failed against redox potentials in melts: under 80% of pairs were in order, and changes were worse than predicting none. A melt compensates each charge and these cells don't, and the errors follow the defect's charge, by about 1 eV for each unit.", "definitions": "A level is the Fermi level at which two relaxed charges are equal in energy, whatever barrier lies between them. A vertical level keeps the atoms of its first charge, and has no attraction between electron and hole. Each method's edges are its own highest filled and lowest empty levels of the same cell with nothing added. They can be tail states, and they and the film's own traps can lie on the miscoordinated atoms that a fast quench leaves. U is the level at which a charge gains an electron less that at which it loses one. It is given only at sites where every carrier is on or beside the defect, and the spin on the Ni changes in both steps with no bond between anions made or broken, so its mean needn't be the difference of the mean levels. A carrier counts as spread if under about half of it lies in a sphere of 15 atoms' volume. So small a cell can't hold a shallow, hydrogen-like state. A state with no unpaired electron is spin-restricted. Some vertical levels' final states were also tried with two unpaired electrons, of parallel or opposed spins, and the lowest that is on or beside the defect counts. Each method has its own state of each charge, which is the lowest that it found before any correction, except that one with a spread carrier has to be 0.7 eV lower to count, and one with a carrier trapped elsewhere 0.5 eV. Charges that weren't tried can be lower, as the film itself can trap further carriers. A bond is any contact within 0.45 Å of the covalent radii's sum that no third atom bridges at over 80°. But two cations, or two anions, that have two N or O neighbours in common count as bonded only if they share a filled orbital near the gap. Formation energies have the Fermi level at the method's own valence edge, and exchange atoms with fcc Ni. They leave out what the glass itself gained, where undoing the defect shows a gain. If the Ni held all the change, its formal valence would be the charge. An atom's spin or share is that in its Voronoi cell. Where a state lists contacts between the film's cations, two that have an N or O neighbour in common appear only if they share a filled orbital near the gap. A real bond can be missing from that list.", "charges_tried": ["+4", "+3", "+2", "+1", "0"], "site": "1 of 6", "place_angstrom": [2.92, 0.76, 3.4], "the_host_cells_atoms_by_number_of_bonds_in_r2scan": {"O": {"2": 1, "3": 48, "4": 23}, "Zr": {"5": 1, "6": 12, "7": 23}}, "structure_before_relaxing_made_from_the_r2scan_host": {"lattice_angstrom": [[10.781, -0.243, 0.271], [-0.239, 11.402, 0.036], [0.272, 0.034, 10.858]], "positions_angstrom": {"O1": [11.08, 0.84, 10.55], "O2": [0.97, 1.37, 7.25], "O3": [10.12, 6.13, 8.56], "O4": [5.57, 4.63, 1.1], "O5": [1.54, 9.35, 1.35], "O6": [9.0, 8.12, 9.72], "O7": [5.75, 11.24, 7.45], "O8": [2.54, 5.81, 5.42], "O9": [9.94, 6.13, 0.72], "O10": [10.01, 3.56, 1.99], "O11": [0.52, 10.02, 9.43], "O12": [8.1, 4.27, 5.64], "O13": [11.04, 8.69, 3.85], "O14": [5.45, 4.95, 3.89], "O15": [10.36, 9.97, 7.36], "O16": [4.99, 7.62, 0.93], "O17": [-0.52, 7.84, 6.15], "O18": [5.62, 1.86, 1.36], "O19": [8.41, 4.07, 10.84], "O20": [6.07, 11.73, 3.92], "O21": [2.15, 5.17, 8.2], "O22": [10.06, 2.67, 4.63], "O23": [7.68, 6.67, 6.72], "O24": [0.89, 3.88, 10.21], "O25": [4.41, 1.62, 6.08], "O26": [2.54, 5.73, 0.32], "O27": [3.29, 10.88, 4.7], "O28": [9.12, -0.2, 4.6], "O29": [1.23, 0.35, 2.14], "O30": [2.76, -0.11, 10.47], "O31": [3.28, 3.02, 0.6], "O32": [5.83, 7.79, 3.59], "O33": [5.27, 1.02, 9.83], "O34": [-0.43, 5.56, 4.37], "O35": [0.93, 6.89, 2.11], "O36": [8.14, 5.87, 2.97], "O37": [4.39, 6.22, 8.71], "O38": [1.71, 8.08, 8.19], "O39": [9.53, 9.22, 1.45], "O40": [6.79, 6.54, 9.44], "O41": [3.18, 8.34, 5.77], "O42": [7.19, 1.91, 5.92], "O43": [7.02, 2.24, 8.62], "O44": [8.09, 4.61, 8.17], "O45": [1.83, 4.36, 2.76], "O46": [7.95, 9.43, 6.35], "O47": [5.34, 3.95, 9.29], "O48": [3.11, 2.7, 8.68], "O49": [8.62, 0.52, 7.54], "O50": [9.14, 12.41, 2.06], "O51": [3.34, 8.42, 10.37], "O52": [5.46, 3.86, 6.73], "O53": [7.6, 7.27, 0.99], "O54": [1.35, 13.51, 4.16], "O55": [4.26, 8.84, 8.1], "O56": [7.71, 1.47, 0.09], "O57": [8.6, 8.17, 4.15], "O58": [2.2, 3.26, 6.22], "O59": [4.01, -0.4, 2.04], "O60": [6.9, -1.09, 1.78], "O61": [2.76, 11.06, 7.49], "O62": [4.19, 2.66, 3.62], "O63": [8.66, 10.75, 9.94], "O64": [9.89, 2.33, 8.91], "O65": [3.8, 6.16, 2.57], "O66": [6.35, 9.64, 9.93], "O67": [5.17, 6.74, 6.21], "O68": [7.3, 2.79, 3.3], "O69": [0.91, -0.24, 4.74], "O70": [3.38, 8.62, 3.16], "O71": [10.54, 3.9, 6.92], "O72": [5.75, 9.67, 5.21], "Zr73": [6.19, 6.28, 2.16], "Zr74": [4.95, 2.17, 7.93], "Zr75": [7.76, 9.18, 0.33], "Zr76": [7.16, 0.15, 9.12], "Zr77": [3.02, 6.83, 7.28], "Zr78": [8.75, 6.02, 10.06], "Zr79": [9.77, 7.43, 2.54], "Zr80": [0.27, 10.77, 0.55], "Zr81": [10.62, 0.96, 3.77], "Zr82": [2.57, 9.82, 9.11], "Zr83": [2.13, -1.22, 3.24], "Zr84": [5.73, 3.05, 4.8], "Zr85": [5.13, 9.99, 3.16], "Zr86": [10.4, 0.12, 8.64], "Zr87": [6.22, 5.5, 7.68], "Zr88": [3.86, 4.08, 2.33], "Zr89": [1.07, 3.33, 8.03], "Zr90": [9.64, 2.4, 0.26], "Zr91": [5.27, 7.92, 9.79], "Zr92": [7.38, -0.11, 5.74], "Zr93": [3.96, 6.89, 4.46], "Zr94": [7.01, 7.96, 5.35], "Zr95": [8.51, 2.8, 7.26], "Zr96": [2.76, 7.63, 1.37], "Zr97": [10.51, 8.19, 8.39], "Zr98": [3.4, 4.5, 9.7], "Zr99": [1.14, 4.1, 4.72], "Zr100": [0.68, 5.1, 1.08], "Zr101": [4.07, 1.07, 11.47], "Zr102": [4.12, 10.05, 6.43], "Zr103": [8.82, 4.11, 3.72], "Zr104": [6.63, 3.13, 10.69], "Zr105": [2.4, 1.22, 5.74], "Zr106": [7.3, 1.0, 2.21], "Zr107": [9.49, 5.68, 6.56], "Zr108": [9.9, 9.42, 5.4], "Ni109": [2.92, 0.76, 3.4]}}, "gap_in_hse06_ev": 5.28, "gap_in_r2scan_ev": 4.11, "levels": [{"charges": "+4/+3", "above_valence_edge_in_hse06_ev": 1.38, "below_conduction_edge_in_hse06_ev": 3.9, "above_valence_edge_in_r2scan_ev": 0.01, "notes_on_hse06": ["Here a carrier lies mainly on the film's atoms beyond the defect's first neighbours at charge +4, in a trap that the film has anyway or that the defect made."]}, {"charges": "+3/+2", "above_valence_edge_in_hse06_ev": 0.9, "below_conduction_edge_in_hse06_ev": 4.38, "above_valence_edge_in_r2scan_ev": 0.58}, {"charges": "+2/+1", "above_valence_edge_in_hse06_ev": 3.32, "below_conduction_edge_in_hse06_ev": 1.96, "above_valence_edge_in_r2scan_ev": 2.42}, {"charges": "+1/0", "above_valence_edge_in_hse06_ev": 4.62, "below_conduction_edge_in_hse06_ev": 0.66, "above_valence_edge_in_r2scan_ev": 3.34}, {"charges": "+4/+2", "above_valence_edge_in_hse06_ev": 1.14, "below_conduction_edge_in_hse06_ev": 4.14, "above_valence_edge_in_r2scan_ev": 0.3, "notes_on_hse06": ["Here a carrier lies mainly on the film's atoms beyond the defect's first neighbours at charge +4, in a trap that the film has anyway or that the defect made."]}], "vertical_levels": [{"from_charge": "+3", "to_charge": "+4", "above_valence_edge_in_hse06_ev": -0.38, "below_conduction_edge_in_hse06_ev": 5.66, "notes_on_hse06": ["Here it lies within the valence band."]}, {"from_charge": "+3", "to_charge": "+2", "above_valence_edge_in_hse06_ev": 2.53, "below_conduction_edge_in_hse06_ev": 2.75}, {"from_charge": "+2", "to_charge": "+3", "above_valence_edge_in_hse06_ev": -0.44, "below_conduction_edge_in_hse06_ev": 5.72, "notes_on_hse06": ["Here it lies within the valence band."]}, {"from_charge": "+2", "to_charge": "+1", "above_valence_edge_in_hse06_ev": 4.76, "below_conduction_edge_in_hse06_ev": 0.52}, {"from_charge": "+1", "to_charge": "+2", "above_valence_edge_in_hse06_ev": 1.58, "below_conduction_edge_in_hse06_ev": 3.7}, {"from_charge": "0", "to_charge": "+1", "above_valence_edge_in_hse06_ev": 3.45, "below_conduction_edge_in_hse06_ev": 1.83}], "u_by_charge_in_hse06_ev": {"+2": 2.42, "+1": 1.3}, "states_in_hse06": [{"charge": "+4", "unpaired_electrons": 2, "carriers": "some trapped elsewhere in the film", "lowest_of_the_charges_tried_at_fermi_levels": "below 1.14 eV", "formation_energy_in_r2scan_ev": -4.22, "correction_included_in_hse06_ev": 1.89, "bonds_of_the_added_Ni": "O at 1.96, O at 1.98, O at 2.14, O at 2.16, O at 2.21, O at 2.29 Å", "new_bonds_between_anions": ["O14–O36 at 1.45 Å"], "atoms_with_most_spin": [{"atom": "Ni109", "spin": 1.72}], "trapped_pairs": [{"what": "two holes, in a new bond", "mainly_on": [{"atom": "O14", "from_the_added_atom_angstrom": 4.5, "bonds": "O at 1.45, Zr at 2.21, Zr at 2.24 Å"}, {"atom": "O36", "from_the_added_atom_angstrom": 5.7, "bonds": "O at 1.45, Zr at 2.22, Zr at 2.30, Zr at 2.52 Å"}]}], "other_minima": [{"uncorrected_energy_over_this_in_hse06_ev": 0.74, "unpaired_electrons": 2, "carriers": "on or beside the defect"}, {"uncorrected_energy_over_this_in_hse06_ev": 1.22, "unpaired_electrons": 4, "carriers": "on or beside the defect"}], "unpaired_electrons_tried_in_either_method": [0, 2, 4], "starts": {"HSE06": 3, "r²SCAN": 24}, "largest_force_ev_per_angstrom": 0.033, "relaxed_positions_of_atoms_that_moved_over_0.15_angstrom": {"O2": [0.91, 1.38, 7.42], "O5": [1.3, 9.17, 1.44], "O7": [5.83, 11.08, 7.37], "O9": [10.05, 6.32, 0.86], "O12": [8.15, 4.06, 5.61], "O13": [11.32, 8.63, 4.1], "O14": [6.26, 5.2, 3.92], "O20": [5.95, 11.87, 3.91], "O22": [10.36, 2.71, 4.54], "O23": [7.59, 6.56, 6.49], "O26": [2.67, 5.6, 0.42], "O30": [2.76, -0.24, 10.57], "O33": [5.19, 0.88, 9.67], "O35": [1.18, 6.77, 2.23], "O36": [7.54, 5.8, 3.62], "O39": [9.53, 9.41, 1.42], "O46": [8.02, 9.33, 6.16], "O54": [1.77, 13.35, 4.15], "O56": [7.77, 1.62, 0.21], "O57": [8.86, 8.13, 3.94], "O58": [2.05, 3.22, 6.26], "O59": [4.0, -0.14, 2.19], "O62": [4.56, 3.13, 3.65], "O65": [3.95, 6.06, 2.7], "O67": [5.02, 6.71, 6.19], "O68": [7.52, 2.79, 3.29], "Zr73": [6.07, 6.34, 2.04], "Zr78": [8.73, 6.13, 10.18], "Zr79": [10.36, 7.81, 2.46], "Zr84": [6.18, 3.18, 4.89], "Zr88": [3.74, 4.07, 2.11], "Zr93": [3.91, 7.05, 4.5], "Zr94": [7.22, 7.86, 5.03], "Zr99": [1.29, 4.19, 4.71], "Zr103": [9.06, 4.08, 3.77], "Zr105": [2.3, 1.18, 5.98], "Ni109": [4.17, 1.22, 3.92]}}, {"charge": "+3", "unpaired_electrons": 1, "carriers": "on or beside the defect", "formation_energy_in_r2scan_ev": -4.21, "correction_included_in_hse06_ev": 1.23, "bonds_of_the_added_Ni": "O at 1.80, O at 1.86, O at 1.89, O at 1.95, O at 2.10 Å", "atoms_with_most_spin": [{"atom": "Ni109", "spin": 0.97}], "other_minima": [{"uncorrected_energy_over_this_in_hse06_ev": 0.03, "unpaired_electrons": 3}, {"uncorrected_energy_over_this_in_hse06_ev": 0.51, "unpaired_electrons": 3, "carriers": "some trapped elsewhere in the film"}, {"uncorrected_energy_over_this_in_hse06_ev": 1.57, "unpaired_electrons": 1, "carriers": "some trapped elsewhere in the film"}], "unpaired_electrons_tried_in_either_method": [1, 3], "starts": {"HSE06": 4, "r²SCAN": 15}, "largest_force_ev_per_angstrom": 0.015, "relaxed_positions_of_atoms_that_moved_over_0.15_angstrom": {"O2": [0.93, 1.35, 7.45], "O12": [8.18, 4.19, 5.52], "O14": [5.88, 5.34, 4.07], "O20": [5.83, 11.89, 3.9], "O22": [10.54, 2.67, 4.44], "O25": [4.29, 1.43, 6.11], "O26": [2.65, 5.62, 0.38], "O27": [3.46, 10.82, 4.61], "O34": [-0.31, 5.56, 4.48], "O36": [8.41, 5.83, 2.9], "O54": [2.26, 13.0, 4.02], "O58": [1.98, 3.12, 6.11], "O59": [4.0, -0.24, 2.09], "O61": [2.66, 10.89, 7.4], "O62": [4.6, 2.94, 3.67], "O65": [3.88, 6.06, 2.65], "O68": [7.5, 2.86, 3.27], "O71": [10.4, 3.85, 6.99], "Zr84": [6.21, 3.5, 4.83], "Zr88": [3.84, 4.04, 2.15], "Zr99": [1.32, 4.33, 4.68], "Zr103": [9.09, 4.12, 3.64], "Zr105": [2.26, 1.07, 5.95], "Ni109": [4.24, 1.15, 4.03]}}, {"charge": "+2", "unpaired_electrons": 2, "carriers": "on or beside the defect", "lowest_of_the_charges_tried_at_fermi_levels": "above 1.14 eV and below 3.32 eV", "formation_energy_in_r2scan_ev": -3.62, "correction_included_in_hse06_ev": 0.71, "bonds_of_the_added_Ni": "O at 1.95, O at 1.98, O at 2.13, O at 2.13, O at 2.23, O at 2.33 Å", "atoms_with_most_spin": [{"atom": "Ni109", "spin": 1.72}], "unpaired_electrons_tried_in_either_method": [0, 2], "starts": {"HSE06": 2, "r²SCAN": 18}, "largest_force_ev_per_angstrom": 0.015, "relaxed_positions_of_atoms_that_moved_over_0.15_angstrom": {"O2": [0.91, 1.35, 7.45], "O9": [10.03, 6.21, 0.63], "O14": [5.9, 5.41, 4.1], "O20": [5.92, 11.85, 3.89], "O22": [10.36, 2.71, 4.52], "O25": [4.25, 1.55, 6.04], "O26": [2.67, 5.6, 0.39], "O32": [5.86, 7.92, 3.52], "O33": [5.21, 0.93, 9.72], "O34": [-0.28, 5.51, 4.49], "O36": [8.4, 5.87, 2.91], "O54": [1.71, 13.32, 4.13], "O56": [7.73, 1.58, 0.2], "O58": [2.02, 3.18, 6.24], "O59": [4.01, -0.15, 2.17], "O62": [4.5, 3.09, 3.64], "O68": [7.45, 2.89, 3.27], "O71": [10.37, 3.83, 7.02], "Zr84": [6.13, 3.52, 4.81], "Zr88": [3.81, 4.11, 2.09], "Zr99": [1.32, 4.12, 4.65], "Zr103": [9.06, 4.14, 3.67], "Zr105": [2.24, 1.12, 5.95], "Ni109": [4.16, 1.19, 3.94]}}, {"charge": "+1", "unpaired_electrons": 1, "carriers": "on or beside the defect", "lowest_of_the_charges_tried_at_fermi_levels": "above 3.32 eV and below 4.62 eV", "formation_energy_in_r2scan_ev": -1.21, "correction_included_in_hse06_ev": 0.27, "bonds_of_the_added_Ni": "O at 1.93, O at 2.04, O at 2.06 Å", "atoms_with_most_spin": [{"atom": "Ni109", "spin": 1.01}], "other_minima": [{"uncorrected_energy_over_this_in_hse06_ev": 0.14, "unpaired_electrons": 1}], "unpaired_electrons_tried_in_either_method": [1, 3], "starts": {"HSE06": 3, "r²SCAN": 14}, "largest_force_ev_per_angstrom": 0.033, "relaxed_positions_of_atoms_that_moved_over_0.15_angstrom": {"O14": [5.96, 5.4, 4.11], "O22": [10.33, 2.7, 4.53], "O25": [4.25, 1.27, 6.33], "O26": [2.65, 5.6, 0.4], "O31": [3.28, 2.99, 0.45], "O32": [5.85, 7.93, 3.52], "O34": [-0.3, 5.51, 4.47], "O36": [8.41, 5.86, 2.9], "O54": [1.64, 13.36, 4.09], "O59": [3.96, -0.23, 2.13], "O61": [2.51, 10.81, 7.42], "O62": [4.4, 3.16, 3.78], "O65": [3.9, 6.08, 2.66], "O68": [7.44, 2.88, 3.27], "Zr84": [6.12, 3.49, 4.8], "Zr88": [3.78, 4.08, 2.12], "Zr99": [1.3, 4.12, 4.66], "Zr103": [9.04, 4.13, 3.67], "Zr105": [2.3, 1.1, 5.89], "Ni109": [3.72, 1.42, 3.31]}}, {"charge": "0", "unpaired_electrons": 0, "carriers": "on or beside the defect", "lowest_of_the_charges_tried_at_fermi_levels": "above 4.62 eV", "formation_energy_in_r2scan_ev": 2.13, "bonds_of_the_added_Ni": "O at 1.86, O at 1.92 Å", "other_minima": [{"uncorrected_energy_over_this_in_hse06_ev": 0.1, "unpaired_electrons": 2, "carriers": "some trapped elsewhere in the film"}, {"uncorrected_energy_over_this_in_hse06_ev": 0.21, "unpaired_electrons": 2, "carriers": "some trapped elsewhere in the film"}], "unpaired_electrons_tried_in_either_method": [0, 2], "starts": {"HSE06": 5, "r²SCAN": 20}, "largest_force_ev_per_angstrom": 0.013, "relaxed_positions_of_atoms_that_moved_over_0.15_angstrom": {"O14": [5.84, 5.29, 4.07], "O25": [4.28, 1.38, 6.28], "O31": [3.26, 3.03, 0.44], "O36": [8.31, 5.91, 2.88], "O61": [2.58, 10.87, 7.43], "O62": [4.33, 3.0, 3.79], "Zr84": [6.03, 3.4, 4.81], "Zr88": [3.74, 3.99, 2.16], "Ni109": [3.99, 1.28, 3.14]}}]}